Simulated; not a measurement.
{"formula": "Mg5Zr7", "space_group": "Cm", "property": "electric field gradients and quadrupole couplings", "method": {"name": "r²SCAN", "program": "dft", "known_error": "In our tests on 74 crystals, 83 quadrupole couplings of various elements lay typically 10% from the measured ones, and within 25% four times in five, though small ones can be far off."}, "notes": ["The gradients are for atoms at rest. Vzz is the tensor's principal value of largest size. A coupling is the size of eQVzz/h, for the isotope's tabulated quadrupole moment Q (Stone, IAEA, INDC(NDS)-0833, 2021). A site's number counts its element's sites in the structure's order."], "caution": "Some of these results are doubtful; see the notes after them.", "values": {"sites": {"Mg1": {"Vzz_1e21_V_per_m2": -0.71, "asymmetry": 0.63, "Vzz_axis": "at 24° to its shortest bond (to Mg)", "isotope": "25Mg", "quadrupole_coupling_size_MHz": 3.4, "highest_NQR_line_MHz": 0.958}, "Mg2": {"Vzz_1e21_V_per_m2": -0.79, "asymmetry": 0.2, "Vzz_axis": "at 50° to its shortest bond (to Mg)", "isotope": "25Mg", "quadrupole_coupling_size_MHz": 3.79, "highest_NQR_line_MHz": 1.13}, "Mg3": {"Vzz_1e21_V_per_m2": 0.53, "asymmetry": 0.62, "Vzz_axis": "along b (towards a neighbouring Mg)", "isotope": "25Mg", "quadrupole_coupling_size_MHz": 2.56, "highest_NQR_line_MHz": 0.721}, "Mg4": {"Vzz_1e21_V_per_m2": -0.63, "asymmetry": 0.62, "Vzz_axis": "at 75° to its shortest bond (to Mg)", "isotope": "25Mg", "quadrupole_coupling_size_MHz": 3.02, "highest_NQR_line_MHz": 0.85}, "Mg5": {"Vzz_1e21_V_per_m2": -0.86, "asymmetry": 0.92, "Vzz_axis": "along c", "isotope": "25Mg", "quadrupole_coupling_size_MHz": 4.12, "highest_NQR_line_MHz": 1.1}, "Zr1": {"Vzz_1e21_V_per_m2": 0.89, "asymmetry": 0.86, "isotope": "91Zr", "quadrupole_coupling_size_MHz": 3.78, "highest_NQR_line_MHz": 1.02}, "Zr2": {"Vzz_1e21_V_per_m2": 3.04, "asymmetry": 0.26, "isotope": "91Zr", "quadrupole_coupling_size_MHz": 12.9, "highest_NQR_line_MHz": 3.83}, "Zr3": {"Vzz_1e21_V_per_m2": -1.38, "asymmetry": 0.61, "isotope": "91Zr", "quadrupole_coupling_size_MHz": 5.88, "highest_NQR_line_MHz": 1.66}, "Zr4": {"Vzz_1e21_V_per_m2": -6.42, "asymmetry": 0.4, "isotope": "91Zr", "quadrupole_coupling_size_MHz": 27.3, "highest_NQR_line_MHz": 7.96}, "Zr5": {"Vzz_1e21_V_per_m2": 2.37, "asymmetry": 0.11, "isotope": "91Zr", "quadrupole_coupling_size_MHz": 10.1, "highest_NQR_line_MHz": 3.02}, "Zr6": {"Vzz_1e21_V_per_m2": 1.44, "asymmetry": 0.59, "isotope": "91Zr", "quadrupole_coupling_size_MHz": 6.14, "highest_NQR_line_MHz": 1.74}, "Zr7": {"Vzz_1e21_V_per_m2": 0.66, "asymmetry": 0.56, "isotope": "91Zr", "quadrupole_coupling_size_MHz": 2.81, "highest_NQR_line_MHz": 0.797}}}, "structure": {"cell": {"a": 16.754, "b": 3.15, "c": 11.099, "beta": 110.41}, "sites": [["Mg", "2a", 0, 0, 0], ["Mg", "2a", 0.0533, 0, 0.755], ["Mg", "2a", 0.1619, 0, 0.243], ["Mg", "2a", 0.6677, 0, 1.0002], ["Mg", "2a", 0.8283, 0, 0.25], ["Zr", "2a", 0.1052, 0, 0.4917], ["Zr", "2a", 0.3316, 0, 0.9938], ["Zr", "2a", 0.3796, 0, 0.7422], ["Zr", "2a", 0.4417, 0, 0.5055], ["Zr", "2a", 0.4979, 0, 0.2532], ["Zr", "2a", 0.721, 0, 0.749], ["Zr", "2a", 0.7688, 0, 0.5008]], "relaxed_in": "r²SCAN", "starting_structure": "a calculated one from the Alexandria database"}, "ground_state": {"method": "r²SCAN", "program": "dft", "energy_above_hull_meV_per_atom": 60, "magnetic_order": "none"}, "notes_on_the_results": {"notes": ["At Zr1, Zr2, Zr3, Zr4, Zr5, Zr6 and Zr7, a coarser mesh of k-points may change the gradient by up to a quarter, or by 0.04 × 10²¹ V/m² where it is small.", "Where the asymmetry is near 1, Vzz's sign and axis say little."]}, "run_times": {"this_property": ["r²SCAN single point with electric field gradients, 2 runs (12 atoms): 26 s (400 k-points) and 42 s (720 k-points) on 16 vCPUs (AMD EPYC)."]}}